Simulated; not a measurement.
{"formula": "HfCu5Al7", "space_group": "Imm2", "property": "orbital make-up of the electronic states", "method": {"name": "r²SCAN, with Löwdin's projections of the states", "program": "our DFT code", "known_error": "In our tests on 61 crystals, our DFT code and VASP agreed within 0.05 eV on a centre and 1 point on a share nine times in ten, but another choice of orbitals often changes a share by 10 to 60% of itself, and typically moves a centre by 0.1 eV, or by 0.3 for an early metal's d and 0.7 for a metal's p."}, "notes": ["Our DFT code projects the states on free atoms' orbitals, made orthogonal by Löwdin's method, and our own script averages over energy, so counts and shares are approximate.", "A shell's centre is the mean energy of the middle 80% of its filled states, over all its element's atoms, and its marks are the means around their 10% and 90% points. Its count includes its share of the bonds, so a formally empty shell has one too.", "Energies are from the Fermi level, and states are counted down to −12 eV, or −17 for Hf 5d and Al 3p. A shell may have gaps between its marks, so its centre is a mean and needn't be a level. Weight in a distant band can pull a mark far out, and the centre too.", "Densities of states are of both spins, and are converged to about 5%, except beside narrow peaks and in dips. Those at the Fermi level are averaged over about 0.1 eV, so beside a steep edge they take in its tail.", "The rest of the states lies in shells that aren't named, such as most elements' outer s, or in no orbital, as between the atoms. Most metals' empty p shells aren't projected on, so their neighbours' counts and shares take in part of that weight.", "These states are calculated without spin–orbit coupling, which would split Hf 5d."], "structure": {"cell": {"a": 5.023, "b": 8.55, "c": 8.503}, "sites": [["Hf", "2a", 0, 0, 0], ["Cu", "2b", 0, 0.5, 0.262], ["Cu", "8e", 0.2486, 0.2535, 0.7416], ["Al", "2a", 0, 0, 0.3453], ["Al", "2a", 0, 0, 0.6555], ["Al", "2b", 0, 0.5, 0.72], ["Al", "4d", 0, 0.3046, 0.4854], ["Al", "4d", 0, 0.3434, 1.0001]], "relaxed_in": "r²SCAN", "starting_structure": "a calculated one from the Alexandria database"}, "values": {"filled_shells": {"Hf 5d": {"electrons_per_atom": 3.4, "centre_eV": -2.49, "lower_mark_eV": -6.4, "upper_mark_eV": -0.4}, "Cu 3d": {"electrons_per_atom": 9.7, "centre_eV": -4.27, "lower_mark_eV": -5.5, "upper_mark_eV": -3.0}, "Al 3p": {"electrons_per_atom": 2.4, "centre_eV": -4.41, "lower_mark_eV": -8.7, "upper_mark_eV": -1.1}}, "states_at_the_fermi_level_per_eV_per_atom": 0.22, "mean_states_per_eV_per_atom_in_ranges_from_the_fermi_level": {"−1.5 to 0 eV": 0.27, "−0.3 to 0 eV": 0.21, "0 to 0.3 eV": 0.23, "0 to 1.5 eV": 0.33}, "shares_at_the_fermi_level_percent": {"Al 3p": 43, "Hf 5d": 26, "Cu 3d": 10, "the rest": 21}, "states_at_the_fermi_level_per_eV_per_atom_of_its_element": {"Hf 5d": 0.75, "Cu 3d": 0.056, "Al 3p": 0.18}}, "ground_state": {"method": "r²SCAN", "program": "our DFT code", "energy_above_hull_meV_per_atom": 9, "magnetic_order": "none"}, "notes_on_the_results": {"notes": ["Within 1.5 eV of the Fermi level the density of states, per eV and atom and averaged over about 0.1 eV, is highest (0.46) at +1.25 eV. Within 1.5 eV of the Fermi level it is lowest (0.21) at −0.15 eV."]}, "run_times": {"this_property": ["Our DFT code, r²SCAN single point with density of states (13 atoms, 8×8×8 k-mesh, 15×15×15 k-mesh for the density of states): 80 s on 16 vCPUs (AMD EPYC)."]}}